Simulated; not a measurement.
{"formula": "FeCoSi", "space_group": "P6_3/mmc", "property": "magnetocrystalline anisotropy and orbital moments", "method": {"name": "r²SCAN with spin–orbit coupling, in the projected form, by second variation, summed by tetrahedra", "program": "dft", "known_error": "On 20 ferromagnetic metals in our tests, given their measured structures and orders, it had the measured easy direction for 16 and the anisotropy constant within a factor of two for 10, but another order can reverse its sign. r²SCAN has no unique form for spins that can tilt. On 60 random magnets with small cells, in the DFT code but with smearing, older PAW data and coarser k-meshes, the spin–orbit part in its multicollinear form, which we trust less, differed from the projected form's by a median of 21%, and had the other sign for 6. In the projected form, second variation came within 10% of self-consistent runs for 56 of the 58 of those that had both."}, "notes": ["The anisotropy is for 0 K, and includes the dipolar energy. We haven't tested the orbital moments against measurements.", "The remaining notes are on the crystal's structure and ground state.", "r²SCAN puts the magnetic metals Cr, Fe and Co too low in energy beside many of their compounds, so one that has been made can seem unstable, most of all where that element is among its competing phases.", "r²SCAN can give a metal moments that are too large, or that the real one lacks, and can choose the wrong order."], "caution": "The crystal's structure or ground state is in some doubt; see the notes after the results.", "structure": {"cell": {"a": 3.949, "c": 4.933}, "sites": [["Fe", "2a", 0, 0, 0], ["Co", "2c", "1/3", "2/3", 0.25], ["Si", "2d", "1/3", "2/3", 0.75]], "relaxed_in": "r²SCAN", "starting_structure": "a calculated one from the Open Quantum Materials Database"}, "values": {"anisotropy_constant_MJ_per_m3": -1.27, "anisotropy_energy_meV_per_magnetic_atom": -0.13, "easy_plane_at_right_angles_to": "c", "direction_is_clear_of_the_k_point_error": true, "field_that_turns_it_out_of_the_plane_T": 2.8, "spin_magnetisation_T": 1.14, "orbital_moments_μB": {"spins along c": {"Fe": 0.043, "Co": 0.036}, "spins along a": {"Fe": 0.048, "Co": 0.041}}}, "ground_state": {"method": "r²SCAN", "program": "dft", "energy_above_hull_meV_per_atom": 142, "magnetic_order": "ferromagnetic"}, "notes_on_the_results": {"notes": ["Spin–orbit coupling is added to the collinear state by second variation. In r²SCAN the spin moments within atomic spheres are Fe 2.69, Co 0.79, Si −0.07 μB. The magnetic atoms are taken to be those of Fe and Co.", "The spins lie in the plane at right angles to c. Along c they cost 0.132 meV per magnetic atom more, so K = −1.27 MJ/m³, to within about 0.03 from the k-points and how they are summed.", "In meV per magnetic atom, the energy along a less that along c is made of −0.153 from spin–orbit coupling in second variation with smearing, +0.000 from removing the smearing and +0.021 from the dipolar fields between the atoms (without a sample's shape). Half the change in each element's spin–orbit energy is Fe −0.147, Co −0.006, Si +0.002. That splits what two elements cause together equally between them, and would add up to the first part if second order were exact.", "Orbital moments are means over a site's atoms, projected on orthogonalised (Löwdin) atomic orbitals, in second variation, and positive where parallel to the atom's spin.", "As a magnet it has no easy axis, and so no magnetic hardness.", "The dipolar part is summed over the spin density of the run without spin–orbit coupling. It leaves out each atom's field on itself, taking an atom to be all the points that lie nearest to it. With touching spheres as the atoms, it would be +0.020 meV per magnetic atom, in place of +0.021.", "In its projected form, r²SCAN sees the spin density only along the direction that is being tested, so a tilt of the spins away from that direction has no exchange field.", "The finest k-mesh has 6,400 points. The directions' energies are summed on it by tetrahedra, which have no smearing but converge more slowly with the k-mesh. The density, the spin and orbital moments and the elements' shares have a Gaussian smearing of 0.1 eV. The PAW data and the cutoff, of 561 eV, are the defaults of the DFT code.", "The remaining notes are on the crystal's structure and ground state.", "Another structure of this formula, one from the Materials Project in space group Pnma, lies 14 meV per atom below the crystal."]}, "run_times": {"this_property": ["r²SCAN single point (6 atoms, 800 k-points, spin-polarised): 15 s on 4 vCPUs (Intel Xeon).", "NumPy and SciPy, dipolar sum over the spin density: 3 s on 4 vCPUs (Intel Xeon).", "r²SCAN single point with force-theorem magnetic anisotropy, continued from the converged state (6 atoms, 800 k-points, 6,400-point k-mesh for the non-self-consistent bands, spin-polarised): 1.7 min on 4 vCPUs (Intel Xeon).", "Together these used 7.9 vCPU-minutes."]}}